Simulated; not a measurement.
{"formula": "BiBO3", "space_group": "R-3c", "property": "effective masses", "method": {"name": "r²SCAN without spin–orbit coupling or phonons, as the bare bands' conductivity masses, averaged over each edge's carriers at 300 K", "program": "The DFT code and BoltzTraP2 26.3.1", "known_error": "Without spin–orbit coupling, masses in compounds of Tl, Pb, Bi, Po or At can be far off, and in our tests on two lead chalcogenides were about four times the measured ones or more."}, "notes": ["A carrier's mass is the harmonic mean over directions.", "The distance to the next band is the least at one k-point, among the states within 0.1 eV of the edge.", "Spin–orbit coupling on its heavy atoms can change the masses markedly.", "Coordinates of k are in the reciprocal axes of the conventional cell.", "The remaining notes are on the crystal's structure and ground state.", "With spin–orbit coupling a gap in r²SCAN is usually too narrow, so it needn't be nearer the real one than the gap without."], "caution": "Some of these results are doubtful; see the notes after them.", "structure": {"cell": {"a": 5.116, "c": 17.255}, "sites": [["Bi", "6b", 0, 0, 0], ["B", "6a", 0, 0, 0.25], ["O", "18e", 0.2696, 0, 0.25]], "relaxed_in": "r²SCAN", "starting_structure": "a calculated one from the Open Quantum Materials Database"}, "values": {"electron_mass_mₑ": 0.88, "electron_masses_by_direction_mₑ": {"in the ab plane": 0.79, "along c": 1.1}, "electron_density_of_states_mass_mₑ": 1.8, "effective_density_of_conduction_states_at_300_K_per_cm3": 6.3e+19, "conduction_bottom_at": "zone-boundary point k = (0, 0.5, 1)", "distance_to_the_next_conduction_band_eV": 0.63, "hole_mass_mₑ": 0.78, "hole_masses_by_direction_mₑ": {"in the ab plane": 1.0, "along c": 0.53}, "hole_density_of_states_mass_mₑ": 0.78, "effective_density_of_valence_states_at_300_K_per_cm3": 1.7e+19, "valence_top_at": "Γ", "distance_to_the_next_valence_band_eV": 1.93}, "ground_state": {"method": "r²SCAN", "program": "dft", "energy_above_hull_meV_per_atom": 17, "magnetic_order": "none"}, "notes_on_the_results": {"notes": ["With spin–orbit coupling the conduction bottom is at Γ, so the electrons' masses may differ from these.", "The remaining notes are on the crystal's structure and ground state.", "Another structure of this formula, a measured one (COD 7209481) in space group P2_1/c, lies 17 meV per atom below the crystal.", "Without spin–orbit coupling, a wide gap in r²SCAN of an oxide of Bi is typically within about 10% of the measured edge of absorption."]}, "run_times": {"this_property": ["r²SCAN single point with band energies (10 atoms, 108 k-points, bands at 55 k-points): 10 s on 4 vCPUs (AMD EPYC).", "r²SCAN single point with band energies, 4 runs (10 atoms, 108 k-points): from 5 s (bands at 203 k-points) to 8 s (bands at 320 k-points) on 16 vCPUs (AMD EPYC), summing to 27 s.", "BoltzTraP2, band interpolation and Boltzmann transport (10 atoms, 2 bands, 431 irreducible k-points): 7 s on 4 vCPUs (AMD EPYC).", "Together these used 8.3 vCPU-minutes."]}}